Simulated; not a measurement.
{"step": "CHC* → C2* + H*", "face": "Rh(100)", "about": "Part of a network of reactions for the thermal atomic layer deposition of Rh on itself. The slab was cut from the crystal at rev-vdW-DF2's lattice (a = 3.811 Å), and is 7.6 Å thick, with its lowest 60% of atoms held. In rev-vdW-DF2 its surface energy is 14% above that of the lowest face that was tried, (111). In rev-vdW-DF2's tests of this slab with Cl, CO and an adatom, a finer k-mesh than the energies' moved an energy of adsorption by up to 0.01 eV (0.6%), a wider cell (where the site was the same) by 0.007 eV (0.4%), and more held layers by 0.02 eV (1.1%), where the percentages are of those energies' mean size.", "method": "Plane-wave PAW DFT in our DFT code. rev-vdW-DF2 made the structures and vibrations, from starts that learned potentials proposed, and r²SCAN+rVV10, optB88-vdW and RPBE are single points on those structures. optB88-vdW is close kin to rev-vdW-DF2, so their agreement shows little, and RPBE has no dispersion, so it binds large fragments too weakly. A star marks what is adsorbed. Each fragment is alone in its cell on a clean face, where a film that grows is crowded and rough. Energies are electronic, with no zero-point energy unless they say so. The slab is Rh80, with its lowest 48 atoms held, in a cell of 1.16 nm² by 22.5 Å, with a dipole correction. Its k-mesh is 2×2 shifted for structures and 3×3 for energies, which are extrapolated from a Gaussian smearing of 0.2 eV. Each energy had a search for lower electronic states. rev-vdW-DF2's also tested for a magnet, and the other methods have spin only where it found one. Wavenumbers are with the slab held still, so by the reduced mass the stretch of a bond to one of its atoms is too low, by up to about half where that atom is much the lighter. Reactants and products are each at their lowest found, and apart, from runs that aren't among those timed here. Atoms count as bonded within 1.22 times the sum of their covalent radii plus 0.1 Å, and hollows of different stacking aren't told apart.", "search": "The learned potential PET-MAD began 18 scans and 40 guesses with the bonds half made, and refined the lowest, which it also tried at 24 other places. Another learned potential climbed from 32 copies of the lowest tops. DFT tried 2 of the lowest paths, and a lower one may exist. Moves between sites and conformers are taken to be faster than the step. One calculator jumped between all these structures, which is the likely cause of any warning on its trajectory's energy.", "known_errors": ["Against 15 barriers of small molecules on Ru, Rh, Ir and NiAl, derived from measurements (three are those of functionals that match molecular beams, one of them RPBE), the mean absolute error was 0.41 eV (46% of the mean size) in rev-vdW-DF2, 0.50 (55%) in r²SCAN+rVV10, 0.35 (39%) in optB88-vdW and 0.16 (18%) in RPBE. On average rev-vdW-DF2 put the 7 from the gas 0.56 eV (77%) too low, the 5 splittings on the surface 0.29 eV (31%) too low and the 3 recombinations 0.28 eV (22%) too high. In rev-vdW-DF2, 29 differences between them of over 0.2 eV (0.87 on average) were 58% off, and 86% had the right sign. So rev-vdW-DF2 missed our pass mark (0.2 eV and 25%, with differences under 50% off and 85% right in sign). RPBE met it. Trends between faces are barely tested. No measured case had a halogen, a precursor or a large ligand, or was on Mo or a silicide.", "A random 162 steps were searched again on PET-MAD alone, about three times as hard and from another seed. In rev-vdW-DF2 its top was over 0.1 eV lower (about 14% of a typical barrier) in 24, and that much higher in 11. Only 10 of the lower ones were converged saddles that lead to the products, and those were at most 0.5 eV lower.", "As a test of the program alone, VASP made r²SCAN+rVV10 single points on the same structures for 1099 steps of smaller fragments without spin. Its barriers differed from our DFT code's by a mean 0.004 eV (0.6% of their mean size), and by at most 0.03."], "outcome": "The top is a saddle that was converged on DFT's forces, with a negative curvature along its mode. DFT relaxations from its two sides gave the structures before and after it. Those could stop at 0.05 eV/Å, so either may be a shelf and no true minimum.", "top_above_the_reactants_eV": {"rev-vdW-DF2": 1.5, "r²SCAN+rVV10": 1.49, "optB88-vdW": 1.49, "RPBE": 1.55, "range": "0.06 eV, 4% of their mean size (0.01 eV without RPBE)"}, "reaction_energy_eV": {"rev-vdW-DF2": 0.84, "r²SCAN+rVV10": 0.73, "optB88-vdW": 0.82, "RPBE": 0.9, "range": "0.17 eV, 21% of their mean size (0.11 eV without RPBE)", "signs": "agree"}, "rates": {"about": "By transition-state theory, at kT/h over the highest in free energy of the top and the two sides, with no tunnelling, diffusion or count of equivalent paths. Where two fragments meet, a constant is per site, and is to be multiplied by both coverages. The adsorbate's atoms vibrate harmonically on a rigid slab, with imaginary modes and those under 50 cm⁻¹ raised to that, which understates the entropy of what is loosely bound.", "°C": [200, 300, 400], "forward": {"rev-vdW-DF2_zero_point_change_to_the_top_eV": -0.13, "rev-vdW-DF2_prefactor_over_the_top_at_300_°C_per_s": "1.2e+13", "log10_rate_constant_per_s": {"rev-vdW-DF2": [-1.5, 1.1, 2.9], "r²SCAN+rVV10": [-1.4, 1.2, 3.0], "optB88-vdW": [-1.4, 1.1, 3.0], "RPBE": [-2.1, 0.6, 2.5], "range": [0.7, 0.6, 0.5], "range_without_RPBE": [0.1, 0.1, 0.1]}}, "backward": {"rev-vdW-DF2_zero_point_change_to_the_top_eV": -0.01, "rev-vdW-DF2_prefactor_over_the_top_at_300_°C_per_s": "4.2e+12", "log10_rate_constant_per_s": {"rev-vdW-DF2": [5.7, 6.9, 7.8], "r²SCAN+rVV10": [4.6, 6.1, 7.1], "optB88-vdW": [5.6, 6.8, 7.7], "RPBE": [5.8, 7.0, 7.8], "range": [1.2, 0.9, 0.7], "range_without_RPBE": [1.1, 0.8, 0.7]}}}, "in_rev-vdW-DF2": {"apart": {"CHC*": "C to 4 Rh; C to 2 Rh", "C2*": "C to 3 Rh (×2)", "H*": "H to 2 Rh"}, "along_the_path": {"before": {"eV_against_the_top_on_the_structures_mesh": -1.46, "parting_C2–H3_Å": 1.09, "bonded": "C to 4 Rh; C to 2 Rh"}, "top": {"eV_against_the_top_on_the_structures_mesh": 0.0, "parting_C2–H3_Å": 1.63, "bonded": "C to 2 Rh (×2); H to 1 Rh"}, "after": {"eV_against_the_top_on_the_structures_mesh": -0.57, "parting_C2–H3_Å": 2.86, "bonded": "C to 2 Rh (×2); H to 2 Rh"}}, "at_the_top": {"bonds_to_the_slab_Å": {"C1–Rh(s)": [1.92, 1.98], "C2–Rh(s)": [1.93, 1.97], "H3–Rh(s)": [1.62]}, "own_bonds_Å": {"C1–C2": 1.37}, "bader_charge_e": -0.53, "bader_charges_e": {"C1": -0.27, "C2": -0.28, "H3": 0.03}, "work_function_eV": {"clean": 5.37, "with_it": 5.43}, "d_band_centre_of_the_bonded_atoms_when_clean_eV": -1.69, "largest_move_of_a_slab_atom_Å": 0.35, "wavenumbers_cm-1": "803i 137 328 395 438 485 585 1228 1831", "structure_Å": "C1 0.00 0.00 1.31; C2 1.35 -0.22 1.22; H3 1.95 -1.61 1.83; Rh(s) -0.63 -1.45 0.11; Rh(s) -0.73 1.34 0.14; Rh(s) 2.27 -1.61 0.24; Rh(s) 2.10 1.23 0.12"}}, "run_times": ["a search for a fragment's poses with the learned potential PET-MAD (83 atoms): 117 s on 16 vCPUs (AMD EPYC).", "a search for a step's saddles with the learned potential PET-MAD (83 atoms): 823 s on 16 vCPUs (Intel Xeon).", "rev-vdW-DF2 search for a saddle and its ends in our DFT code, with the learned potential PET-MAD choosing the steps (83 atoms): 1,820 s on 16 vCPUs (Intel Xeon).", "rev-vdW-DF2 relaxation of a slab in our DFT code (80 atoms): 67 s on 16 vCPUs (Intel Xeon).", "rev-vdW-DF2 single point on a slab in our DFT code, with a search for lower electronic states, 3 runs (80 to 83 atoms): 26 to 531 s each on 16 vCPUs (AMD EPYC).", "r²SCAN+rVV10 single point on a slab in our DFT code, with a search for lower electronic states, 2 runs (80 to 83 atoms): 306 to 309 s each on 16 vCPUs (AMD EPYC, Intel Xeon).", "optB88-vdW single point on a slab in our DFT code, with a search for lower electronic states, 2 runs (80 to 83 atoms): 98 to 113 s each on 16 vCPUs (Intel Xeon).", "RPBE single point on a slab in our DFT code, with a search for lower electronic states, 2 runs (80 to 83 atoms): 41 to 51 s each on 16 vCPUs (AMD EPYC, Intel Xeon).", "searches for saddles and their ends with a learned potential, and not DFT (83 atoms): 24 s on one shared H100.", "rev-vdW-DF2 force constants of an adsorbate by finite differences in our DFT code (83 atoms): 416 s on 16 vCPUs (Intel Xeon)."]}